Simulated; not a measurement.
{"formula": "Ag3PdF7", "space_group": "Cm", "property": "lattice thermal conductivity", "of": {"temperature_K": 600}, "method": {"name": "the phonons' Boltzmann equation with three-phonon, four-phonon and isotope scattering, and wave-like tunnelling between branches, on forces from r²SCAN", "program": "The DFT code, phono3py 4.13 and FourPhonon 1.3, with our own scripts for the force constants", "known_error": "In our tests near 300 K, some in PBEsol, crystals that were too anharmonic for this method or had imaginary modes came out at 0.3 to 4 times the measured value."}, "notes": ["The crystal is taken as perfectly ordered, and any mixing of its elements on one kind of site, as in a solid solution, would usually lower the conductivity, and greatly if their masses differ widely.", "An element's sites are numbered in the order in which the structure lists them.", "Wavevectors q are in the reciprocal axes of the conventional cell.", "The remaining notes are on the crystal's structure and ground state.", "r²SCAN puts Cu's and Ag's filled d levels too high, so such a compound's gap is typically 1 to 2 eV too narrow, and can close."], "caution": "Some of these results are doubtful; see the notes after them.", "values": {"conductivity_W_per_m_K": null}, "structure": {"cell": {"a": 7.78, "b": 7.771, "c": 5.798, "beta": 118.3}, "sites": [["Ag", "2a", 0, 0, 0], ["Ag", "4b", 0.0012, 0.2366, 0.406], ["Pd", "2a", 0.4944, 0, -0.0852], ["F", "2a", 0.3564, 0, 0.1218], ["F", "2a", 0.6437, 0, 0.7268], ["F", "2a", 0.98, 0, 0.602], ["F", "4b", 0.1586, 0.3161, 0.1444], ["F", "4b", 0.3318, 0.1788, 0.6825]], "relaxed_in": "r²SCAN", "starting_structure": "a calculated one from the Alexandria database"}, "ground_state": {"method": "r²SCAN", "program": "dft", "energy_above_hull_meV_per_atom": 29, "magnetic_order": "none"}, "notes_on_the_results": {"notes": ["The conductivity isn't settled, since in displacements as large as thermal motion's at 600 K the cubic forces are 30.8% of the harmonic ones, and we trust force constants of the lattice at rest only up to 30%. The fitted force constants give no imaginary phonon.", "Its phonons' widths are on average 40.6% of their frequencies, counting none as over 100%, where we trust this perturbation theory only up to 8%. Without four-phonon scattering, whose calculated rates are unsure once they are so high, the mean width would be 18.3%. The solution itself came to 0.52 W/(m K), as a mean over directions. That and the figures below may be far off, and count as no values. In our tests, crystals that were too anharmonic mostly came out at 0.4 to 0.9 times their measured conductivities, but CuI at 4 times. The force constants were fitted to the forces in 142 randomly displaced supercells, with Born charges found by perturbation theory with r²SCAN.", "By direction, the solution came to 0.50 W/(m K) along a, 0.51 along b and 0.52 along c, and its principal values are 0.50, 0.51 and 0.55. The lowest lies 18° from a.", "The heat capacity is 2.85 MJ/(m³ K). In displacements as large as classical thermal motion's, the cubic forces are 31% of the harmonic ones. The strongest bonds set that figure, which says little of a loosely held atom. Over all the modes, most of which carry little heat, the phonons' widths are on average 40.6% of their frequencies, and would be 18.3% without four-phonon scattering. Four-phonon collisions make 50% of the scattering of those that carry the heat.", "Half of the heat is carried by phonons below 32 cm⁻¹, and nine tenths below 238, in a spectrum that reaches 573 and whose widest gap runs from 340 to 443. Half is carried by free paths of over 0.51 nm, in modes that hold 0.87% of the heat capacity. Half is carried by phonons that are faster than 1.4 km/s, and half by those that live longer than 0.33 ps. These medians follow whichever modes still carry the heat, so more scattering can raise them.", "By frequency, in steps of 50 cm⁻¹ from zero, the shares of the heat are 62, 17, 8, 0, 3, 2, 0, 0, 0 and 3%, with 4% above 500. By branch, counted from the lowest at each wavevector, the first 6 carry 19, 27, 14, 7, 3 and 2%, and the other 27 together 29%.", "These are the 8 modes with the largest shares of the heat on this mesh of 882 wavevectors, each with its number of equivalent wavevectors, its frequency, speed and lifetime, and their joint share: branch 1 at q = (1/7, 1/7, 0), ×4, 13 cm⁻¹, 2.0 km/s, 2.8 ps, 3.2%; branch 3 at q = (1/7, 1/7, 0), ×4, 32 cm⁻¹, 3.4 km/s, 1.0 ps, 3.2%; branch 2 at q = (0, 1/7, 1/9), ×4, 17 cm⁻¹, 2.4 km/s, 1.7 ps, 2.5%; branch 3 at q = (1/7, 0, 0), ×2, 28 cm⁻¹, 3.9 km/s, 1.0 ps, 2.5%; branch 2 at q = (1/7, 1/7, −1/9), ×4, 14 cm⁻¹, 2.1 km/s, 2.0 ps, 2.4%; branch 2 at q = (0, 1/7, 0), ×2, 12 cm⁻¹, 1.9 km/s, 4.1 ps, 2.2%; branch 2 at q = (0, 0, 1/9), ×2, 14 cm⁻¹, 2.1 km/s, 2.6 ps, 1.9%; branch 3 at q = (0, 1/7, 0), ×2, 20 cm⁻¹, 3.1 km/s, 1.2 ps, 1.8%. The modes nearest Γ also stand for the longer waves that the mesh misses, so their shares, and those of the lowest frequencies, depend on the mesh. The four-phonon rates are sampled at random, so the lifetime and share of a mode that is scattered mostly that way can be far off.", "It would be 22% higher without four-phonon scattering, the same with one isotope of each element, and the same by relaxation times, which treat every collision as resisting the flow. Tunnelling between modes gives 86% of it, or 0.45 W/(m K), which is left out of the shares of the heat above. In grains of 100 nm, whose walls scatter every phonon, it is 0.52 W/(m K), or 100% as much. That includes 0.45 W/(m K) of tunnelling, which was calculated again with the walls' scattering added to the modes' widths. Of the heat in those grains, tunnelling aside, half is carried below 32 cm⁻¹ and nine tenths below 242, and the lowest three branches carry 59%. With tunnelling, the conductivity within such a grain is 0.50 W/(m K) along a, 0.51 along b and 0.52 along c. Tunnelling isn't calculated again for the mean values without four-phonon scattering and with one isotope of each element, but is held at 0.45 W/(m K).", "By the fitted force constants, the lowest optical mode at Γ is 39 cm⁻¹, moving the atoms mostly along b, with 68% of its kinetic energy on Ag (57% on Ag1 and 11% on Ag2) and 29% on F (19% on F5); and the lowest mode of the waves that double the cell, at q = (0, 0, 1/2), is 24 cm⁻¹, with 58% of its kinetic energy on Ag (39% on Ag1 and 19% on Ag2) and 41% on F (23% on F5). Under 40 cm⁻¹ the fit can be off by tens of cm⁻¹, and can hide a weak instability. A mode can be low because its atoms are heavy, so these shares needn't show which atom is held most loosely.", "At 600 K its phonons are strongly damped. Heat then also shifts their frequencies, which is left out, and can change the value by a third or more.", "A separate calculation of its harmonic spectrum, by frozen waves, found no imaginary mode at its own wavevectors.", "The remaining notes are on the crystal's structure and ground state.", "The crystal's relaxation moved far from the starting structure."]}, "run_times": {"this_property": ["Drawing of randomly displaced supercells: 2 s on 4 vCPUs (Intel Xeon).", "r²SCAN single point, 102 runs: from 8 s (44 atoms, 12 k-points) to 44 s (55 atoms, 9 k-points) on 16 vCPUs (Intel Xeon), summing to 25 min.", "r²SCAN single point, 44 runs: from 12 s (33 atoms, 9 k-points) to 61 s (44 atoms, 9 k-points) on 4 vCPUs, summing to 18 min.", "r²SCAN DFPT permittivity and Born charges with their ground state (11 atoms, 144 k-points, further k-points of its own for the field's response): 52 s on 16 vCPUs (Intel Xeon).", "phono3py and FourPhonon, phonon Boltzmann transport with three-phonon scattering and randomly sampled four-phonon processes, after a fit of force constants to given forces (11 atoms, 882 three-phonon q-points): 6.0 min on 16 vCPUs (Intel Xeon).", "Together these used 9.6 vCPU-hours."]}}